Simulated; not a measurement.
{"series": "Core levels after a step on α-cristobalite SiO₂(101) with 4.9 single silanols per nm²: first a precursor of Zr binds at O–H and loses NMe₂ as HNMe₂; and in this step H₂O replaces the grafted group's NMe₂ with OH, releasing HNMe₂", "what_changes": "the rest of the precursor", "about": "These values are gathered from the members' own records, and the series may have further members that aren't given here. A pair of members is compared in the methods that have both. The methods disagree on it if two put it in opposite orders, each by more than any stated margin, and it's otherwise too close to tell if one is within that margin. Signs are counted likewise. A percentage is null where the mean size is within the margin. Agreement between methods doesn't show that they're right.", "quantities": [{"quantity": "Zr 3d5/2 binding energy from the clean face's vacuum level, in eV", "methods_and_checks": ["Plane-wave PAW DFT in VASP 6.6.1, as the difference of total energies with and without a core hole, corrected on a surface for the hole's periodic images. Each functional takes the same structure, which r²SCAN+rVV10 in our DFT code relaxed, mostly from a learned potential's proposal. Each element's binding energies are tied to one measured line, so the functionals' agreement on their size shows little, and it's their changes between members that test them. The runs have a frozen core, and on our test molecules r²SCAN's 2p shifts of Al, Si, P and S were on average 6 to 7% larger than all-electron PySCF's, by up to 0.6 eV, and some metals' were off by as large a share or more. A small shift whose initial- and final-state parts nearly cancel can be off by a larger one. A member with unlike atoms of an element gives the sort that its note names. Unless the quantity names an element, that atom can be of another element from one member to the next, as the one that binds comes first. Outside metals each face has its own zero, its vacuum level, so a change of binding energy between faces includes that of their potentials, and spectra wouldn't show it as it stands. Members can differ in their site and coverage, and their own records have the known errors."], "members": [{"member": "Zr(NMe₂)₄", "note": "3d5/2 of Zr in C4H13N2OZr, bonded to 2 N and O, and to 2 O of the surface; its own record has a doubt; its sort is unchecked against measurements", "r²SCAN": 187.04, "HSE06": 187.06, "PBEsol": 186.72}, {"member": "ZrCp(NMe₂)₃", "note": "3d5/2 of Zr in C7H12NOZr, bonded to O, N and 5 C, and to O of the surface; its sort is unchecked against measurements", "r²SCAN": 186.86, "HSE06": 186.81, "PBEsol": 186.57}], "agreement": {"margin": 0.1, "all methods": {"on_each_member's_sign": {"agree": 2, "disagree": 0}, "on_each_pair's_order": {"agree": 1, "disagree": 0}}, "HSE06 against r²SCAN": {"on_each_member's_sign": {"agree": 2, "disagree": 0}, "on_each_pair's_order": {"agree": 1, "disagree": 0}, "mean_difference": -0.015, "mean_absolute_difference_as_percent_of_the_mean_size": 0.0, "mean_absolute_difference_in_changes_between_members_as_percent_of_their_mean_size": 38.9}, "PBEsol against r²SCAN": {"on_each_member's_sign": {"agree": 2, "disagree": 0}, "on_each_pair's_order": {"agree": 1, "disagree": 0}, "mean_difference": -0.305, "mean_absolute_difference_as_percent_of_the_mean_size": 0.2, "mean_absolute_difference_in_changes_between_members_as_percent_of_their_mean_size": 16.7}}}, {"quantity": "O 1s binding energy from the clean face's vacuum level, in eV", "methods_and_checks": ["Plane-wave PAW DFT in VASP 6.6.1, as the difference of total energies with and without a core hole, corrected on a surface for the hole's periodic images. Each functional takes the same structure, which r²SCAN+rVV10 in our DFT code relaxed, mostly from a learned potential's proposal. Each element's binding energies are tied to one measured line, so the functionals' agreement on their size shows little, and it's their changes between members that test them. The runs have a frozen core, and on our test molecules r²SCAN's 2p shifts of Al, Si, P and S were on average 6 to 7% larger than all-electron PySCF's, by up to 0.6 eV, and some metals' were off by as large a share or more. A small shift whose initial- and final-state parts nearly cancel can be off by a larger one. A member with unlike atoms of an element gives the sort that its note names. Unless the quantity names an element, that atom can be of another element from one member to the next, as the one that binds comes first. Outside metals each face has its own zero, its vacuum level, so a change of binding energy between faces includes that of their potentials, and spectra wouldn't show it as it stands. Members can differ in their site and coverage, and their own records have the known errors."], "members": [{"member": "Zr(NMe₂)₄", "note": "1s of O in C4H13N2OZr, bonded to H and Zr; its own record has a doubt; its sort is unchecked against measurements", "r²SCAN": 537.37, "HSE06": 537.37, "PBEsol": 537.42}, {"member": "ZrCp(NMe₂)₃", "note": "1s of O in C7H12NOZr, bonded to H and Zr; its sort is unchecked against measurements", "r²SCAN": 537.12, "HSE06": 537.08, "PBEsol": 537.16}], "agreement": {"margin": 0.1, "all methods": {"on_each_member's_sign": {"agree": 2, "disagree": 0}, "on_each_pair's_order": {"agree": 1, "disagree": 0}}, "HSE06 against r²SCAN": {"on_each_member's_sign": {"agree": 2, "disagree": 0}, "on_each_pair's_order": {"agree": 1, "disagree": 0}, "mean_difference": -0.02, "mean_absolute_difference_as_percent_of_the_mean_size": 0.0, "mean_absolute_difference_in_changes_between_members_as_percent_of_their_mean_size": 16.0}, "PBEsol against r²SCAN": {"on_each_member's_sign": {"agree": 2, "disagree": 0}, "on_each_pair's_order": {"agree": 1, "disagree": 0}, "mean_difference": 0.045, "mean_absolute_difference_as_percent_of_the_mean_size": 0.0, "mean_absolute_difference_in_changes_between_members_as_percent_of_their_mean_size": 4.0}}}, {"quantity": "N 1s binding energy from the clean face's vacuum level, in eV", "methods_and_checks": ["Plane-wave PAW DFT in VASP 6.6.1, as the difference of total energies with and without a core hole, corrected on a surface for the hole's periodic images. Each functional takes the same structure, which r²SCAN+rVV10 in our DFT code relaxed, mostly from a learned potential's proposal. Each element's binding energies are tied to one measured line, so the functionals' agreement on their size shows little, and it's their changes between members that test them. The runs have a frozen core, and on our test molecules r²SCAN's 2p shifts of Al, Si, P and S were on average 6 to 7% larger than all-electron PySCF's, by up to 0.6 eV, and some metals' were off by as large a share or more. A small shift whose initial- and final-state parts nearly cancel can be off by a larger one. A member with unlike atoms of an element gives the sort that its note names. Unless the quantity names an element, that atom can be of another element from one member to the next, as the one that binds comes first. Outside metals each face has its own zero, its vacuum level, so a change of binding energy between faces includes that of their potentials, and spectra wouldn't show it as it stands. Members can differ in their site and coverage, and their own records have the known errors."], "members": [{"member": "Zr(NMe₂)₄", "note": "1s of N in C4H13N2OZr, bonded to 2 C and Zr; its own record has a doubt; its sort is unchecked against measurements", "r²SCAN": 403.42, "HSE06": 403.48, "PBEsol": 403.59}, {"member": "ZrCp(NMe₂)₃", "note": "1s of N in C7H12NOZr, bonded to 2 C and Zr; its sort is unchecked against measurements", "r²SCAN": 403.44, "HSE06": 403.47, "PBEsol": 403.62}], "agreement": {"margin": 0.1, "all methods": {"on_each_member's_sign": {"agree": 2, "disagree": 0}, "on_each_pair's_order": {"agree": 0, "disagree": 0, "too_close_to_tell": 1}}, "HSE06 against r²SCAN": {"on_each_member's_sign": {"agree": 2, "disagree": 0}, "on_each_pair's_order": {"agree": 0, "disagree": 0, "too_close_to_tell": 1}, "mean_difference": 0.045, "mean_absolute_difference_as_percent_of_the_mean_size": 0.0, "mean_absolute_difference_in_changes_between_members_as_percent_of_their_mean_size": null}, "PBEsol against r²SCAN": {"on_each_member's_sign": {"agree": 2, "disagree": 0}, "on_each_pair's_order": {"agree": 0, "disagree": 0, "too_close_to_tell": 1}, "mean_difference": 0.175, "mean_absolute_difference_as_percent_of_the_mean_size": 0.0, "mean_absolute_difference_in_changes_between_members_as_percent_of_their_mean_size": null}}}, {"quantity": "C 1s binding energy from the clean face's vacuum level, in eV", "methods_and_checks": ["Plane-wave PAW DFT in VASP 6.6.1, as the difference of total energies with and without a core hole, corrected on a surface for the hole's periodic images. Each functional takes the same structure, which r²SCAN+rVV10 in our DFT code relaxed, mostly from a learned potential's proposal. Each element's binding energies are tied to one measured line, so the functionals' agreement on their size shows little, and it's their changes between members that test them. The runs have a frozen core, and on our test molecules r²SCAN's 2p shifts of Al, Si, P and S were on average 6 to 7% larger than all-electron PySCF's, by up to 0.6 eV, and some metals' were off by as large a share or more. A small shift whose initial- and final-state parts nearly cancel can be off by a larger one. A member with unlike atoms of an element gives the sort that its note names. Unless the quantity names an element, that atom can be of another element from one member to the next, as the one that binds comes first. Outside metals each face has its own zero, its vacuum level, so a change of binding energy between faces includes that of their potentials, and spectra wouldn't show it as it stands. Members can differ in their site and coverage, and their own records have the known errors."], "members": [{"member": "Zr(NMe₂)₄", "note": "1s of C in C4H13N2OZr, bonded to 3 H and N; the mean of 3 at 291.04 and 1 at 291.64 in r²SCAN; its own record has a doubt; its sort is unchecked against measurements", "r²SCAN": 291.19, "HSE06": 291.21, "PBEsol": 291.16}, {"member": "ZrCp(NMe₂)₃", "note": "1s of C in C7H12NOZr, bonded to H, 2 C and Zr; its sort is unchecked against measurements", "r²SCAN": 290.21, "HSE06": 290.33, "PBEsol": 290.25}], "agreement": {"margin": 0.1, "all methods": {"on_each_member's_sign": {"agree": 2, "disagree": 0}, "on_each_pair's_order": {"agree": 1, "disagree": 0}}, "HSE06 against r²SCAN": {"on_each_member's_sign": {"agree": 2, "disagree": 0}, "on_each_pair's_order": {"agree": 1, "disagree": 0}, "mean_difference": 0.07, "mean_absolute_difference_as_percent_of_the_mean_size": 0.0, "mean_absolute_difference_in_changes_between_members_as_percent_of_their_mean_size": 10.2}, "PBEsol against r²SCAN": {"on_each_member's_sign": {"agree": 2, "disagree": 0}, "on_each_pair's_order": {"agree": 1, "disagree": 0}, "mean_difference": 0.005, "mean_absolute_difference_as_percent_of_the_mean_size": 0.0, "mean_absolute_difference_in_changes_between_members_as_percent_of_their_mean_size": 7.1}}}, {"quantity": "shift from the substrate's own line, of a surface atom that the species has changed, in eV", "methods_and_checks": ["Plane-wave PAW DFT in VASP 6.6.1, as the difference of total energies with and without a core hole, corrected on a surface for the hole's periodic images. Each functional takes the same structure, which r²SCAN+rVV10 in our DFT code relaxed, mostly from a learned potential's proposal. Each element's binding energies are tied to one measured line, so the functionals' agreement on their size shows little, and it's their changes between members that test them. The runs have a frozen core, and on our test molecules r²SCAN's 2p shifts of Al, Si, P and S were on average 6 to 7% larger than all-electron PySCF's, by up to 0.6 eV, and some metals' were off by as large a share or more. A small shift whose initial- and final-state parts nearly cancel can be off by a larger one. A member with unlike atoms of an element gives the sort that its note names. Unless the quantity names an element, that atom can be of another element from one member to the next, as the one that binds comes first. Outside metals each face has its own zero, its vacuum level, so a change of binding energy between faces includes that of their potentials, and spectra wouldn't show it as it stands. Members can differ in their site and coverage, and their own records have the known errors."], "members": [{"member": "Zr(NMe₂)₄", "note": "1s of surface O bonded to Si, and to Zr of the species; its own record has a doubt; its sort is unchecked against measurements", "r²SCAN": -1.15, "HSE06": -1.15, "PBEsol": -1.08}, {"member": "ZrCp(NMe₂)₃", "note": "1s of surface O bonded to Si, and to Zr of the species; its sort is unchecked against measurements", "r²SCAN": -1.5, "HSE06": -1.5, "PBEsol": -1.43}], "agreement": {"margin": 0.1, "all methods": {"on_each_member's_sign": {"agree": 2, "disagree": 0}, "on_each_pair's_order": {"agree": 1, "disagree": 0}}, "HSE06 against r²SCAN": {"on_each_member's_sign": {"agree": 2, "disagree": 0}, "on_each_pair's_order": {"agree": 1, "disagree": 0}, "mean_difference": 0.0, "mean_absolute_difference_as_percent_of_the_mean_size": 0.0, "mean_absolute_difference_in_changes_between_members_as_percent_of_their_mean_size": 0.0}, "PBEsol against r²SCAN": {"on_each_member's_sign": {"agree": 2, "disagree": 0}, "on_each_pair's_order": {"agree": 1, "disagree": 0}, "mean_difference": 0.07, "mean_absolute_difference_as_percent_of_the_mean_size": 5.3, "mean_absolute_difference_in_changes_between_members_as_percent_of_their_mean_size": 0.0}}}]}